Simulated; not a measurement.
{"formula": "SrBiCuS3", "space_group": "Cmcm", "property": "dielectric response", "method": {"name": "r²SCAN perturbation theory, at 0 K", "program": "dft", "known_error": "In our tests of r²SCAN on salts of Pb or Bi, without spin–orbit coupling, the static permittivity was typically 17% from the measured one and up to 68% (12 crystals), and no electronic permittivity under 10 was compared with a measurement."}, "notes": ["Our six compounds of Cu had electronic permittivities 15 to 38% too high.", "The indices and the reflectance, at normal incidence, hold well below the gap and above the vibrations, and the polarisability is by Clausius and Mossotti's relation. A single permittivity is a mean over directions, and the single index and the reflectance follow from the mean electronic permittivity. The principal indices are listed lowest first, and the birefringence is their spread.", "Tensors have x along a and y in the plane of a and b, and a Born tensor is that of the atom at its site's listed position, with a row for each direction of the field. An element's sites are numbered in the structure's order.", "The listed frequencies are harmonic, at Γ and transverse, with each degenerate set given once. Stability away from Γ wasn't calculated.", "The remaining notes are on the crystal's structure and ground state.", "r²SCAN puts Cu's and Ag's filled d levels too high, so such a compound's gap is typically 0.6 to 1.1 eV too narrow, and can close.", "With spin–orbit coupling a gap in r²SCAN is usually too narrow, so it needn't be nearer the real one than the gap without."], "caution": "Some of these results are doubtful; see the notes after them.", "structure": {"cell": {"a": 3.994, "b": 13.014, "c": 10.488}, "sites": [["Sr", "4c", 0, 0.2515, 0.25], ["Bi", "4a", 0, 0, 0], ["Cu", "4c", 0, 0.531, 0.25], ["S", "4c", 0, 0.9242, 0.25], ["S", "8f", 0, 0.3587, 0.5719]], "relaxed_in": "r²SCAN", "starting_structure": "a calculated one, made by putting other elements into a structure from the Materials Project or the Crystallography Open Database and relaxing it with the learned potential PET-OMat"}, "values": {"static_permittivity": 44.0, "electronic_permittivity": 8.01, "ionic_permittivity": 35.9, "refractive_index": 2.83, "principal_refractive_indices": [2.529, 2.929, 3.01], "birefringence": 0.48, "reflectance_below_the_gap": 0.228, "electronic_polarisability_Å3_per_formula_unit": 22.8, "static_permittivity_tensor": [[77.2, 0, 0], [0, 15.2, 0], [0, 0, 39.5]], "electronic_permittivity_tensor": [[8.58, 0, 0], [0, 6.4, 0], [0, 0, 9.06]], "born_charges_e": [{"site": "Sr", "mean": 2.9, "tensor": [[2.71, 0, 0], [0, 3.56, 0], [0, 0, 2.43]]}, {"site": "Bi", "mean": 5.19, "tensor": [[6.48, 0, 0], [0, 2.75, 0.26], [0, -0.41, 6.35]]}, {"site": "Cu", "mean": 0.42, "tensor": [[0.61, 0, 0], [0, 0.33, 0], [0, 0, 0.33]]}, {"site": "S1", "mean": -2.99, "tensor": [[-2.35, 0, 0], [0, -2.01, 0], [0, 0, -4.62]]}, {"site": "S2", "mean": -2.76, "tensor": [[-3.72, 0, 0], [0, -2.31, 0.56], [0, 0.44, -2.25]]}], "infrared_active_frequencies_cm-1": [45, 47, 68, 73, 91, 91, 104, 126, 135, 145, 165, 193, 196, 219, 245, 250], "permittivity_that_each_adds": [0.0, 12.2, 4.61, 4.24, 0.15, 0.2, 0.1, 1.27, 5.98, 5.03, 0.56, 0.08, 1.29, 0.12, 0.03, 0.09], "other_optical_frequencies_cm-1": [35, 52, 64, 72, 87, 89, 115, 118, 189, 201, 211, 214, 223, 246, 255, 271, 272], "highest_polar_longitudinal_frequency_cm-1": 278}, "ground_state": {"method": "r²SCAN", "program": "dft", "energy_above_hull_meV_per_atom": 17, "magnetic_order": "none"}, "notes_on_the_results": {"notes": ["The k-mesh may be coarse for the vibrations. It wasn't refined further, since a small error in their forces would change the static permittivity by under 4%.", "Of the 35.9 that the ions add to the mean permittivity, 12.2 comes from the vibration at 47 cm⁻¹ (kinetic energy 52% Bi, 23% Cu, 15% Sr and 11% S), 5.98 from that at 135 cm⁻¹ (55% S and 44% Sr) and 5.03 from that at 145 cm⁻¹ (81% S and 15% Cu). The polar vibrations' mean frequency, weighted by what each adds and taken over inverse squares, is 67 cm⁻¹.", "The lowest optical vibration's kinetic energy is 99% Bi, and the highest one's 98% S.", "The structure's symmetry forbids piezoelectricity.", "The remaining notes are on the crystal's structure and ground state.", "The crystal lies 17 meV per atom above another structure of this formula, one built by analogy with a form of SrLaCuS₃, in space group Pnma."]}, "run_times": {"this_property": ["r²SCAN DFPT Γ-point phonons, permittivity and Born charges with their ground state (12 atoms, 81 k-points, 192-point k-mesh for the density and further k-points of its own for the field's response): 3.4 min on 4 vCPUs (AMD EPYC 9R45)."]}}